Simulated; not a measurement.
{"formula": "MgV2O4", "space_group": "P-1", "property": "relaxed structure and formation energy", "method": {"name": "r²SCAN+U (U = 1 eV on V)", "program": "dft", "known_error": "On oxides and halides with a U in our tests, it missed measured formation enthalpies by 0.03 eV per atom and volumes by 1% on average. Its competing phases and elements may have used any of our builds. Put on one zero, their energies agreed within 0.13 meV per atom in nine of ten, but about one magnetic run in fifty ended in another state."}, "notes": ["A learned potential took the relaxation's first steps, and DFT finished it. No distortion of lower symmetry was looked for, except any that an order of spins or orbitals brings, so the crystal may be unstable against one.", "The hull is built from a list of measured and predicted phases of these elements, in the same method. Most of those were relaxed by a learned potential and then loosely by DFT, which in a few left the potential's cell as it was.", "The energies of the metals with a U, and of O₂, F₂ and Cl₂, each have a shift that is fitted to measured formation enthalpies.", "A label such as O1 counts that element's sites, in the structure's order.", "The formation energy is relative to hcp Mg, V's fitted energy and O₂'s fitted energy.", "Its gap is called direct or indirect in the zone of the magnetic cell, which is twice as large as the crystal's primitive cell and folds its bands.", "In our tests on oxides, the gap in r²SCAN with a U missed measured ones by 0.5 eV on average, and was about as often too wide as too narrow.", "r²SCAN+U can choose the wrong magnetic order, or give one to a crystal that really has none.", "With a U, an order of the d orbitals can distort a crystal far more than it really does."], "caution": "Some of these results are doubtful; see the notes after them.", "values": {"formation_energy_eV_per_atom": -2.643, "energy_above_hull_meV_per_atom": 57, "band_gap_eV": 1.06, "gap_is_direct": false, "least_direct_gap_eV": 1.31, "density_g_per_cm3": 4.29, "volume_Å3_per_atom": 10.51, "magnetic_order": "antiferromagnetic", "kind_of_order_is_decided_in_this_method": true, "net_moment_μB_per_formula_unit": 0.0, "dimensions_of_bonding": 3, "is_polar": false, "nearest_neighbours_Å": {"V–O": 1.94, "Mg–O": 2.04}, "neighbours": {"Mg": "6 O (2 at 2.04, 2 at 2.11 and 2 at 2.13 Å) [MgO₆ octahedron, angles 82 to 98°]", "V": "6 O at 1.94 to 2.11 Å [VO₆ octahedron, angles 84 to 107°]", "O1": "3 V (1 at 1.94, 1 at 2.01 and 1 at 2.04 Å) and 1 Mg at 2.04 Å", "O2": "3 V (1 at 2.03, 1 at 2.07 and 1 at 2.11 Å) and 2 Mg at 2.11 and 2.13 Å"}, "shortest_distances_of_other_pairs_Å": {"V–V": 2.92, "Mg–V": 2.95, "Mg–Mg": 2.96}, "lowest_mixture_of_other_formulas": [{"formula": "V2O3", "space_group": "C2/c", "share_of_atoms": 0.714, "formation_energy_eV_per_atom": -2.517, "structure_is_from": "the Materials Project"}, {"formula": "MgO", "space_group": "Fm-3m", "share_of_atoms": 0.286, "formation_energy_eV_per_atom": -3.047, "structure_is_from": "the Materials Project"}], "energy_above_that_mixture_meV_per_atom": 25}, "measured": ["Measured on MgV2O4 (magnesiocoulsonite, spinel, Fd-3m): density 4.31 g/cm³ (natural mineral).", "Measured on MgV2O4 (spinel, Fd-3m): density 4.246 g/cm³ (X-ray density).", "Measured on MgV2O4 (Fd-3m): volume 10.66 Å³/atom (diffraction)."], "structure": {"cell": {"a": 2.959, "b": 5.135, "c": 5.189, "alpha": 103.39, "beta": 105.72, "gamma": 90.68}, "sites": [["Mg", "1a", 0, 0, 0], ["V", "2i", 0.2359, 0.7339, 0.4615], ["O", "2i", 0.142, 0.3515, 0.2966], ["O", "2i", 0.3748, 0.1062, 0.7409]], "relaxed_in": "r²SCAN+U (U = 1 eV on V)", "before_relaxation": {"source": "a calculated one from the Materials Project", "space_group": "C2/m", "cell": {"a": 10.097, "b": 3.053, "c": 5.232, "beta": 104.49}, "sites": [["Mg", "2a", 0, 0, 0], ["V", "4i", 0.2312, 0, 0.7358], ["O", "4i", 0.1516, 0, 0.3491], ["O", "4i", 0.3711, 0, 0.1068]]}}, "notes_on_the_results": {"notes": ["The crystal's relaxation began in space group C2/m with 7 atoms in the primitive cell, and didn't keep that symmetry.", "Through its 6 O, Mg shares edges with 2 Mg and 6 V, and corners with 6 V. Through its 6 O, V shares edges with 3 Mg and 6 V, and corners with 3 Mg.", "The crystal lies 57 meV per atom above another structure of this formula, one from the Materials Project in space group I4_1/a. That structure has a formation energy of −2.700 eV per atom and 10.7 Å³ per atom, and is listed with 14 atoms in its primitive cell. On its own mesh of k-points, that structure's gap is 1.4 eV in r²SCAN+U (a full calculation may find another magnetic order, and a gap that differs by about 1 eV).", "Occupations of the d shells' natural orbitals, out of 1 for each spin, with U = 1 eV on V: V, majority 0.98, 0.97, 0.27, 0.23, 0.15 and minority 0.23, 0.21, 0.11, 0.09 × 2.", "The electrons with a U may settle in several states, and this is the lowest that a search found in this cell. The orbitals with a U have less symmetry than the starting structure, and the atoms were free to follow."]}, "run_times": {"relaxation_and_ground_state": ["The learned potential PET-OMat, first guess at the structure, which DFT may not use (7 atoms): 10 s on 4 vCPUs (AMD EPYC).", "r²SCAN+U single point, 19 runs: from 7 s (7 atoms, 128 k-points, light settings) to 19 s (14 atoms, 64 k-points, spin-polarised, light settings) on 4 vCPUs, summing to 3.6 min.", "r²SCAN+U single point, 5 runs (spin-polarised): from 10 s (28 atoms, 32 k-points, light settings) to 28 s (28 atoms, 144 k-points) on 16 vCPUs (AMD EPYC), summing to 83 s.", "r²SCAN+U search for the lowest filling of the orbitals, 2 runs (spin-polarised, light settings): 10 s (14 atoms, 3×3×3 k-mesh) and 38 s (7 atoms, 36 k-points) on 4 vCPUs (Intel Xeon).", "r²SCAN+U relaxation (7 atoms, 128 k-points, spin-polarised, 7 steps): 21 s on 4 vCPUs (AMD EPYC).", "r²SCAN+U relaxation, 3 runs (spin-polarised): from 17 s (14 atoms, 64 k-points, 9 steps) to 28 s (28 atoms, 32 k-points, 9 steps) on 16 vCPUs (AMD EPYC), summing to 69 s.", "r²SCAN+U single point with band energies, 3 runs (14 atoms, 288 k-points, spin-polarised): from 14 s (bands at 15 k-points) to 24 s (bands at 245 k-points) on 16 vCPUs (AMD EPYC), summing to 55 s.", "Together these used 75 vCPU-minutes."]}}